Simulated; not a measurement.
{"formula": "TaVWMo3", "space_group": "P2_1/m", "property": "plasma frequency and Fermi velocity", "method": {"name": "r²SCAN", "program": "The DFT code and BoltzTraP2 26.3.1", "known_error": "In our tests on 28 metals, its plasma frequencies missed the measured ones by 13% in the median and were mostly too high, most of all in the magnets Fe and FeSn, at 1.7 and 2.6 times the measured."}, "notes": ["BoltzTraP2 interpolated the bands from 12852 irreducible k-points. The sums over the Fermi surface are at 300 K, without spin–orbit coupling. The plasma frequency is Drude's, unscreened. All electrons are taken to have one mean free path λ, which isn't calculated. Correlations that make electrons heavier are left out."], "structure": {"cell": {"a": 7.023, "b": 3.149, "c": 8.947, "beta": 108.57}, "sites": [["Ta", "2e", 0.0008, 0.25, 0.1284], ["V", "2e", 0.6619, 0.25, 0.7888], ["W", "2e", 0, 0.25, 0.6217], ["Mo", "2e", 0.3364, 0.25, 0.4581], ["Mo", "2e", 0.3396, 0.25, 0.9602], ["Mo", "2e", 0.6619, 0.25, 0.2917]], "relaxed_in": "r²SCAN", "starting_structure": "a calculated one from the Alexandria database"}, "values": {"plasma_frequency_eV": 6.45, "rms_fermi_velocity_1e5_m_per_s": 7.06, "resistivity_times_mean_free_path_1e-16_ohm_m2": 8.95, "lowest_plasma_frequency_eV": 6.15, "highest_plasma_frequency_eV": 6.99, "resistivity_times_mean_free_path_along_best_axis_1e-16_ohm_m2": 7.69, "resistivity_times_mean_free_path_along_worst_axis_1e-16_ohm_m2": 10.0}, "ground_state": {"method": "r²SCAN", "program": "dft", "energy_above_hull_meV_per_atom": 62, "magnetic_order": "none"}, "notes_on_the_results": {"notes": ["The plasma frequency is 6.99 eV along b, 6.19 at 9° from a and 6.15 at 9° from the normal to the ab plane, with a root mean square of 6.45. On their own k-mesh, these sums have 0.50 states per eV and atom at the Fermi level.", "The resistivity times λ is 7.69 × 10⁻¹⁶ Ω m² along b, 9.49 along a and 10.0 normal to the ab plane, with a harmonic mean of 8.95."]}, "run_times": {"this_property": ["r²SCAN single point with band energies, 28 runs (12 atoms, 264 k-points): from 12 s (bands at 113 k-points) to 76 s (bands at 1,071 k-points) on 16 vCPUs, summing to 17 min.", "BoltzTraP2, band interpolation and Boltzmann transport, 4 runs (12 atoms): from 9 s (11 bands, 306 irreducible k-points) to 27 s (11 bands, 2,190 irreducible k-points) on 4 vCPUs (Intel Xeon), summing to 68 s.", "BoltzTraP2, band interpolation and Boltzmann transport, 2 runs (12 atoms, 12 bands): 1.9 min (6,191 irreducible k-points) and 9.0 min (12,852 irreducible k-points) on 32 vCPUs.", "Together these used 10 vCPU-hours."]}}